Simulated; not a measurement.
{"film": "amorphous In₂O₃", "defect": "one added H", "method": "Plane-wave PAW DFT in VASP 6.6.1, with the potentials In_d, Ga_d_GW, Zn, O and H, at 450 eV, in a periodic amorphous cell of about 72 metal atoms, made self-consistent at the one k-point (¼, ¼, ¼). Each run begins with a rough one in PBEsol, which in a charged cell gives a BRMIX warning, as it starts from neutral atoms. Every run is a single point at a structure that r²SCAN relaxed in our DFT code, in a cell that a learned potential had quenched. A defect's structure is a minimum from a search about one site. It needn't be the lowest there, nor its charge the stable one. The cell has one defect for about 100 O, and a uniform background cancels any charge. Its O are matched to the perfect film's by the least movement, which also names any vacant site, and a distance from the defect is from the nearest of that site and its H. r²SCAN and LAK are meta-GGAs, and HSE06 is a screened hybrid. A shift is a core electron's binding energy, as XPS sees it, less its element's mean in the perfect cell. An initial-state shift has no hole, and is that of the depth of r²SCAN's 1s level, for the metals too. A shift with the hole comes from the cost in total energy of taking an electron from one atom's O 1s, In 3d, Ga 2p or Zn 2p shell and out of the cell, while the valence electrons relax, without spin, and the atoms and the other core electrons are held. That cost less the 1s level's depth is set against its mean over eight O, or two atoms of that metal, drawn at random from the perfect cell, and the difference is added to the initial-state shift. A defect's cell is aligned with the perfect one on the levels of the half of the atoms that lie furthest from the defect. The atoms described are any hydroxyl's O, the nearest metal to any H on metal and, where electrons are trapped, the nearby metal or pair of metals whose spheres gain most s electrons in r²SCAN. Beside an H, those must also match the metals that hold the electrons in our DFT code. If that leaves no O or no metal, the most changed one is added, which is that within 4 Å whose 1s level the defect moves most, up or down. In, Ga and Zn count as bonded to O within 2.65, 2.35 and 2.5 Å, and to H within 2.45, 2.2 and 2.25, and H to O within 1.3.", "film's_making": "The film is modelled by 7 cubic, periodic and stoichiometric cells of 180 atoms, with no surface and no hydrogen of their own. A learned potential cooled each from a melt, at 30 K/ps from 1,900 to 700 K, at no pressure. Most compositions were cooled more slowly, but those like this one then tend to crystallise. 5 more of this film's cells were dropped for beginning to crystallise. r²SCAN relaxed the cells to zero pressure, though a cube keeps a shear stress of about 1 GPa, and aged them: it put a vacancy (neutral, and +2) or a proton at each O, or a hydride beside each metal atom, relaxed, undid that and relaxed again, and kept any form that was over 0.04 eV lower with no O–O or metal–metal bond. A wider search can still find lower ones. A sputtered or ALD film isn't made so, and its structure may differ.", "known_errors": "An initial-state shift can have the wrong sign beside a defect: in our first 450 or so defects, r²SCAN's hole added 0.4 to 1.0 eV at a hydroxyl, and took 0.3 to 1.0 eV from a metal with trapped electrons, 0.2 ± 0.1 from a hydride's metal and 0.1 ± 0.2 from an O beside a vacancy. Beside a charged defect that was alone, with no free carriers, the shifts would be roughly 0.2 eV higher for each positive charge and lower for each negative one, which can be 100% of them, and that isn't added. The few drawn atoms leave the zero of the shifts with a hole unsure by about 0.04 eV, or 8% of a shift of 0.5 eV. In five defects' cells, a cutoff of 600 eV or four k-points moved r²SCAN's shifts by at most 0.01 eV, or 2% of their mean size. Between gases, such shifts were within about 5% of those of PySCF with all electrons, though each metal had only two or three gases. No larger cell was tried, and no second code has repeated a film.", "lab_check": "Against hydroxyls' measured O 1s shifts in eight crystalline hydroxides and oxyhydroxides, r²SCAN's were 14% (0.16 eV) off on average, mostly too small, which passes our bar of 25%. LAK's and HSE06's were 12% off. In amorphous InGaZnO₄, ZnGa₂O₄ and ZnAl₂O₄, seven separations of O 1s from a metal's line, less the same in that metal's own oxide, were 92% (0.23 eV) off in r²SCAN, which misses that bar, though the sources themselves scatter by 0.1 to 0.3 eV. The shifts of metal–metal bonds in GaSe and InSe had the right sign and were 33% too small, but are too few for a test. No shift at a vacancy or a hydride was checked.", "series": "XPS shifts: added H atoms in amorphous In₂O₃", "cell": {"name": "cell 2, site 78", "atoms_with_no_defect": "In72 O108", "side_Å": 13.55, "film's_density_g/cm³": 6.77}, "charge": "+1", "hydrogen_is": "a hydroxyl", "atoms_within_4_Å_of_the_defect_or_described_below,_by_their_numbers_in_this_cell,_xyz_in_Å": "H 180: 0.00 0.00 0.00; O 78: 0.75 -0.38 -0.48; O 171: -0.82 2.01 -0.73; O 103: -1.97 -1.39 -0.13; In 28: 0.59 1.29 -2.07; In 69: -0.59 -1.92 -1.61; In 23: 1.78 -1.75 0.94; In 37: -1.20 2.13 1.32; O 179: 0.90 2.02 1.88; O 75: 0.31 -1.45 2.50; O 126: -2.28 0.38 1.92; In 38: -1.65 -1.69 1.91; O 117: -0.77 -0.17 -2.96; In 64: 2.93 1.52 0.55; O 168: 0.57 -3.31 -0.13; O 106: 2.77 -0.03 1.93; O 167: 2.35 2.10 -1.33; In 17: 1.15 0.54 3.43; In 11: -3.68 -0.09 -0.14; O 131: 3.23 -2.05 -0.49", "about_this_form": ["A wider search in r²SCAN has since found a lower form at this site and charge."], "atoms": [{"line": "O 1s of atom 78", "is": "a hydroxyl's O", "neighbours_(and_how_many_O_each_metal_has)": "In at 2.23 Å (6 O), In at 2.32 Å (6 O), In at 2.33 Å (6 O); H at 0.970 Å", "from_the_defect_Å": 0.97, "in_the_perfect_film": "In at 2.07 Å (5 O), In at 2.08 Å (6 O), In at 2.14 Å (6 O)", "moved_from_there_Å": 0.21, "initial-state_shift_in_r²SCAN_eV": 1.11, "of_which_the_change_from_the_perfect_film_eV": 1.61, "shift_with_the_hole_eV": {"r²SCAN": 1.89, "LAK": 2.06, "HSE06": 1.9}}, {"line": "In 3d of atom 69", "is": "the most changed metal within 4 Å", "neighbours": "O at 2.09, 2.12, 2.14, 2.22, 2.33 and 2.34 Å; nearest metal In at 3.37 Å", "from_the_defect_Å": 2.57, "in_the_perfect_film": "O at 2.11, 2.14, 2.14, 2.15, 2.30 and 2.32 Å; nearest metal In at 3.20 Å", "moved_from_there_Å": 0.12, "initial-state_shift_in_r²SCAN_eV": -0.04, "of_which_the_change_from_the_perfect_film_eV": 0.31, "shift_with_the_hole_eV": {"r²SCAN": -0.04, "LAK": -0.01, "HSE06": -0.04}}], "other_atoms_within_4_Å": {"columns": "the atom (and its neighbours), its distance from the defect in Å, its initial-state shift in r²SCAN, and the change in that from the perfect film, in eV", "rows": ["O 171 (In3) 2.29 -0.26 -0.15", "O 103 (In3) 2.42 -0.16 -0.02", "In 28 (6 O, was 5 O) 2.52 -0.08 0.25", "In 23 (6 O) 2.67 -0.21 0.20", "In 37 (5 O) 2.78 -0.07 -0.10", "O 179 (In4) 2.90 0.11 0.06", "O 75 (In4) 2.91 0.54 0.02", "O 126 (In4) 3.01 -0.01 -0.22", "In 38 (5 O) 3.03 -0.02 -0.09", "O 117 (In4) 3.06 0.05 -0.03", "In 64 (5 O) 3.35 0.29 0.02", "O 168 (In4) 3.36 0.17 0.12", "O 106 (In4) 3.38 0.18 -0.05", "O 167 (In3) 3.42 -0.06 -0.10", "In 17 (6 O) 3.66 0.12 0.02", "In 11 (5 O) 3.68 0.24 -0.17", "O 131 (In3) 3.85 -0.24 0.01"]}, "initial-state_shifts_in_r²SCAN_of_the_cell's_107_O_other_than_a_hydroxyl's": {"mean_change_from_the_perfect_film_of_the_10_within_4_Å_eV": -0.04, "greatest_eV": {"here": 1.01, "at_the_same_sites_in_the_perfect_film": 0.89}, "number_over_+0.8_eV": {"here": 3, "at_the_same_sites_in_the_perfect_film": 2}}, "rough_addition_to_the_shifts_beside_the_defect_if_it_were_alone,_with_no_background_or_free_carriers,_as_a_point_charge_in_the_film's_calculated_static_permittivity_eV": 0.15, "mean_seconds_for_one_hole_on_16_vCPUs,_with_the_last_two_starting_from_r²SCAN's_orbitals": {"the start in PBEsol": 265, "r²SCAN": 403, "LAK": 592, "HSE06": 2694}, "run_times": ["r²SCAN ground state, with core levels and field gradients, in VASP, 2 runs (180 to 181 atoms): 587 to 918 s each on 16 vCPUs (AMD EPYC, Intel Xeon).", "single points with a core hole in r²SCAN, then LAK, then HSE06, in VASP, 2 runs (181 atoms): 3,765 to 4,148 s each on 16 vCPUs (AMD EPYC).", "LAK ground state, with core levels and field gradients, in VASP (181 atoms): 884 s on 16 vCPUs (Intel Xeon).", "HSE06 ground state, with core levels and field gradients, in VASP (181 atoms): 2,293 s on 16 vCPUs (Intel Xeon)."]}